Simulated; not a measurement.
{"formula": "MnCoAl2", "space_group": "P4/mmm", "property": "phonon-limited electrical resistivity", "method": {"name": "Harmonic phonons and their coupling to each spin's electrons by linear response in PBEsol, without spin–orbit coupling, and then the Boltzmann equation with the spins held in the ground state's order, whose result our own script scales to the converged plasma energies", "program": "dft", "known_error": "It leaves out magnons and disorder of the spins, and in our tests it gave 0.24 to 0.79 times the measured resistivities of seven magnets that are ordered at 300 K, and Fe's current a polarisation of 21%, against 77% measured in a film (arXiv:2412.20531)."}, "notes": ["The mesh of phonons stands for a supercell 11 Å wide.", "The resistivity that is given without an axis is the inverse of the conductivity's mean over directions, any mean free path is a mean too, and each plasma energy a root mean square.", "Magnons and disorder of the spins are left out. They add to the resistivity and mix the two spins' currents, the more so the nearer the ordering temperature is, which isn't calculated here.", "A magnet's phonons are interpolated plainly, with no correction from the mesh for the Fermi surface, which can put λ a fifth or more off.", "These numbers are for spins that are held in order, which can itself make directions differ. If the real crystal orders only below 300 K, or not at all, then at 300 K its current isn't polarised, and any disordered moments may scatter more than the phonons do.", "It's in PBEsol since we don't run r²SCAN's linear response on magnets.", "The remaining notes are on the crystal's structure and ground state.", "r²SCAN puts the magnetic metals Cr, Fe and Co too low in energy beside many of their compounds, so one that has been made can seem unstable, most of all where that element is among its competing phases.", "r²SCAN can give a metal moments that are too large, or that the real one lacks, and can choose the wrong order."], "caution": "Some of these results are doubtful; see the notes after them.", "values": {"resistivity_300K_microohm_cm": 9.9, "resistivity_by_axis_300K_microohm_cm": {"a": 10, "c": 9.1}, "current_weighted_mean_free_path_300K_nm": 25, "currents_spin_polarisation_towards_the_majority_percent": 42, "largest_size_of_that_polarisation_along_any_direction_percent": 47, "carriers_by_spin": {"majority": {"plasma_energy_eV": 3.1, "states_at_fermi_level_per_eV_per_atom": 0.24, "electron_phonon_coupling_lambda": 0.17, "transport_electron_phonon_coupling": 0.15}, "minority": {"plasma_energy_eV": 2.8, "states_at_fermi_level_per_eV_per_atom": 0.22, "electron_phonon_coupling_lambda": 0.24, "transport_electron_phonon_coupling": 0.29}}}, "structure": {"cell": {"a": 2.801, "c": 6.32}, "sites": [["Mn", "1a", 0, 0, 0], ["Co", "1b", 0, 0, 0.5], ["Al", "2h", 0.5, 0.5, 0.2737]], "relaxed_in": "r²SCAN", "starting_structure": "a calculated one from the Materials Project"}, "ground_state": {"method": "r²SCAN", "program": "dft", "energy_above_hull_meV_per_atom": 20, "magnetic_order": "ferrimagnetic"}, "notes_on_the_results": {"notes": ["The values aren't for the structure given, but for the one to which it relaxes again in PBEsol, where its volume is 3.9% smaller and its cell's proportions change by 4%. The moments within its atoms' spheres are 34% below the ground state's, and its net moment is 2.03 μB per formula unit, against the ground state's 2.54.", "The current is shared between the spins by Ziman's formula, as if only phonons scattered, and no collision flipped a spin. Its polarisation is then +42% in the mean over directions, and runs from +31% to +47% with the direction.", "Any mean free path isn't scaled to the converged plasma energies, and its convergence wasn't checked. With an eighth of the points on the mesh for the Fermi surface, the resistivity differs by up to 5%. For any spin that carries much of the current, the full mesh's density of states is within 3% of the converged one. The phonons' own mesh wasn't refined.", "The remaining notes are on the crystal's structure and ground state.", "Learned potentials relaxed some other structures of this formula and put them higher, and DFT didn't calculate them, so one may still be lower."]}, "run_times": {"this_property": ["PBEsol single point (4 atoms, 192 k-points, spin-polarised): 4 s on 4 vCPUs (AMD EPYC).", "PBEsol relaxation (4 atoms, 726 k-points, spin-polarised, 7 steps): 12 s on 4 vCPUs (AMD EPYC).", "PBEsol relaxation (4 atoms, 4,536 k-points, spin-polarised, 6 steps): 12 s on 16 vCPUs (AMD EPYC).", "PBEsol DFPT electron–phonon coupling with its ground state and Boltzmann resistivity (4 atoms, 864 k-points, 32-point q-mesh, 16,384-point fine k- and q-mesh, spin-polarised): 7.2 min on 60 vCPUs (Intel Xeon).", "Together these used 7.2 vCPU-hours."]}}